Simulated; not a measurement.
{"formula": "CaMn4O8", "space_group": "R-3m", "property": "magnetic ground state among collinear orders", "method": {"name": "r²SCAN+U (U = 1.7 eV on Mn)", "program": "dft", "known_error": "On oxides and halides with a U in our tests, it told rightly whether a magnet has a net moment or is an antiferromagnet in 158 of 184, missed measured ordered moments by 0.3 μB on average, and gave an order to 10 of 11 that really have none. Its competing phases and elements may have used any of our builds. Put on one zero, their energies agreed within 0.13 meV per atom in nine of ten, but about one magnetic run in fifty ended in another state."}, "notes": ["The moments are spins alone, and a site's is that within a sphere whose radius is about 0.4 of its atom's shortest bond.", "A label such as Mn1 counts that element's sites, in the structure's order.", "The polarisation is averaged over about 0.1 eV.", "Moments that are too large can reverse the polarisation's sign, as they do in iron."], "caution": "Some of these results are doubtful; see the notes after them.", "values": {"magnetic_order": "ferrimagnetic", "kind_of_order_is_decided_in_this_method": false, "net_moment_μB_per_formula_unit": 4.07, "magnetisation_T": 0.28, "site_moments_μB": {"Mn1": -4.09, "Mn2": 2.66, "O1": -0.08, "O2": -0.04}, "spin_polarisation_at_fermi_level_percent": 15, "list_of_orders": [{"order": "the ground state's order (spins opposed in all of the Mn1–Mn2 pairs at 2.94 Å, all at 5.10 Å and all at 5.85 Å)", "energy_meV_per_magnetic_atom": -18.6}, {"order": "spins opposed in all of the Mn1–Mn2 pairs at 2.94 Å, all at 5.10 Å and none at 5.85 Å", "energy_meV_per_magnetic_atom": -17.9}, {"order": "parallel spins", "energy_meV_per_magnetic_atom": 0}, {"order": "spins opposed in none of the Mn1–Mn2 pairs at 2.94 Å, none at 5.10 Å and all at 5.85 Å", "energy_meV_per_magnetic_atom": 0.5}]}, "structure": {"cell": {"a": 5.855, "c": 16.826}, "sites": [["Ca", "3a", 0, 0, 0], ["Mn", "3b", 0, 0, 0.5], ["Mn", "9d", 0.5, 0, 0.5], ["O", "6c", 0, 0, 0.2247], ["O", "18h", 0.1518, 0.8482, 0.1064]], "relaxed_in": "r²SCAN+U (U = 1.7 eV on Mn)", "starting_structure": "a calculated one from the Alexandria database"}, "ground_state": {"method": "r²SCAN+U", "program": "dft", "energy_above_hull_meV_per_atom": 77}, "notes_on_the_results": {"notes": ["By their coarse meshes of k-points, the list's energies can be several meV off.", "Another structure of this formula, one from the Materials Project in space group P-1, lies 33 meV per atom below the crystal.", "The magnetic order is undecided, since the lowest states are too close to rank with confidence. One of them has opposed spins and no net moment, and the values are for another. Spins are opposed in all of the Mn1–Mn2 pairs at 2.93 Å and in none of the Mn2–Mn2 pairs at 2.93 Å.", "This is the lowest state found from nine collinear starts. The list's distances and energies, per Mn, are from rougher runs with fewer k-points, on the structure relaxed from parallel spins. With the two compared states relaxed and with the full k-points, this state lies 21 meV per Mn below parallel spins. The list leaves out further states, from +6.2 up.", "The electrons with a U may settle in several states, and this is the lowest that a search found in this cell.", "The majority spin has a gap of 2.58 eV, with the Fermi level within 0.05 eV of its upper edge.", "The crystal comes out as a metal with its U, which suits insulators: a U favours moments, and an order of charges or orbitals that would open a gap can be missed."]}}